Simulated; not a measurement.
{"formula": "CuCdAlTe3", "space_group": "Cm", "property": "quasiparticle band gap", "method": {"name": "G₀W₀ from r²SCAN with the DFT code's correction for the incomplete basis, without phonons or spin–orbit coupling, but for the values that name the coupling", "program": "The DFT code, with the basis correction from", "known_error": "In our tests on 40 compounds of Cu, G₀W₀ from r²SCAN with the basis correction and the self-energy's diagonal alone missed 26 measured band gaps by 0.3 eV on average (by 14% in the median) and by 0.8 at worst, and was too wide in 6 and too narrow in 20. It lay from 0.19 eV below to 0.78 eV above the 14 measured optical gaps, which excitons can lower, and differed from them by 7% in the median. Spin–orbit coupling was included in those tests."}, "notes": ["For the gap with spin–orbit coupling, each band edge is moved as the coupling moves it in r²SCAN.", "Coordinates of k are in the reciprocal axes of the conventional cell."], "caution": "Some of these results are doubtful; see the notes after them.", "structure": {"cell": {"a": 14.451, "b": 4.342, "c": 6.21, "beta": 115.33}, "sites": [["Cu", "2a", 0, 0, 0], ["Cd", "2a", 0.3326, 0, 0.3168], ["Al", "2a", 0.6598, 0, 0.6341], ["Te", "2a", 0.1513, 0, 0.8802], ["Te", "2a", 0.5046, 0, 0.2199], ["Te", "2a", 0.8347, 0, 0.606]], "relaxed_in": "r²SCAN+rVV10", "starting_structure": "a calculated one, made by putting other elements into a structure from the Materials Project or the Crystallography Open Database and relaxing it with the learned potential PET-OMat"}, "values": {"band_gap_eV": 1.67, "gap_type": "direct, or nearly so", "valence_top_at": "Γ", "conduction_bottom_at": "Γ", "least_direct_gap_eV": 1.67, "numerical_error_eV": 0.25, "quasiparticle_weight_at_valence_top": 0.74, "quasiparticle_weight_at_conduction_bottom": 0.79, "gap_between_the_same_states_in_r²SCAN_eV": 1.01, "gap_between_the_same_states_with_bare_exchange_eV": 8.2, "band_gap_with_spin_orbit_eV": 1.58, "least_direct_gap_with_spin_orbit_eV": 1.58}, "ground_state": {"method": "r²SCAN+rVV10", "program": "dft", "energy_above_hull_meV_per_atom": 16, "band_gap_eV": 0.99, "band_gap_with_spin_orbit_eV": 0.89, "magnetic_order": "none"}, "notes_on_the_results": {"notes": ["G₀W₀ starts from r²SCAN without rVV10, whose gap on this structure is 1.01 eV.", "Other k-points, in another valley or along a flat band, lie so near an edge in energy that whether the gap is direct is too close to tell. Taken at face value, the valence band is 0.03 eV lower at a point near k = (0.56, 0, 0.03) than at Γ.", "On 72 k-points, with the screening and the empty bands cut off at 100 eV, G₀W₀'s gap is an unconverged 1.37 eV between the final edge states. Extrapolating the mesh, from 36 and 72 points, changes that by +0.02 eV. The DFT code's own correction for the incomplete basis, taken from two further runs on that finer mesh, one without it and one with it and with the program's own choice of bands and screening cutoff, changes it by +0.29 eV. The numerical error is about ±0.25 eV, mostly from the basis. The basis's share of that error isn't measured for this crystal, but is taken as 40% of the correction, and at least 0.25 eV.", "The compact d levels of Cu converge very slowly with the basis in GW, so where they form a band edge, the gap rests on the DFT code's correction for that basis, and may be off by a few tenths of an eV.", "As is usual, this G₀W₀ takes only the self-energy's diagonal, and linearises the quasiparticle equation. The weights Z are from the runs without the basis correction.", "The DFT code gives the quasiparticle levels and their correction for the basis, and our own scripts extrapolate them in k-points and interpolate them onto a denser mesh of k-points."]}, "run_times": {"this_property": ["G₀W₀@r²SCAN quasiparticle energies with their ground state (6 atoms, 36 k-points, 445 bands, 100 eV screening cutoff): 50 s on 4 vCPUs (AMD EPYC).", "G₀W₀@r²SCAN quasiparticle energies with their ground state (6 atoms, 72 k-points, 445 bands, 100 eV screening cutoff): 40 s on 16 vCPUs (AMD EPYC).", "r²SCAN+rVV10 single point with band energies (6 atoms, 135 k-points, bands at 27 k-points): 19 s on 4 vCPUs (AMD EPYC).", "G₀W₀@r²SCAN quasiparticle energies without the basis correction, with their ground state (6 atoms, 72 k-points, 445 bands, 100 eV screening cutoff): 2.5 min on 4 vCPUs (Intel Xeon).", "G₀W₀@r²SCAN quasiparticle energies with the basis correction, with their ground state (6 atoms, 72 k-points, 277 bands, 100 eV screening cutoff): 2.7 min on 4 vCPUs (Intel Xeon).", "r²SCAN single point, 2 runs (6 atoms): 11 s (48 k-points) and 22 s (243 k-points) on 4 vCPUs (AMD EPYC).", "r²SCAN single point with band energies, 2 runs (6 atoms, 48 k-points): 10 s (bands at 5 k-points) and 23 s (bands at 110 k-points) on 4 vCPUs (AMD EPYC).", "r²SCAN+SOC single point with band energies (6 atoms, 48 k-points, with a search for the band edges over many further k-points): 14 s on 16 vCPUs (AMD EPYC).", "Together these used 44 vCPU-minutes."]}}